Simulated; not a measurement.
{"formula": "VCo15Ni4", "space_group": "P4/mmm", "property": "magnetic ground state among collinear orders", "method": {"name": "r²SCAN", "program": "dft", "known_error": "On metals of V to Ni other than oxides and halides in our tests, it told rightly whether a magnet has a net moment or is an antiferromagnet in 82 of 96, made strong magnets' net moments 14% too large on average, and gave moments to 13 of 22 that have no magnetic order. Its competing phases and elements may have used any of our builds. Put on one zero, their energies agreed within 0.13 meV per atom in nine of ten, but about one magnetic run in fifty ended in another state."}, "notes": ["The moments are spins alone, and a site's is that within a sphere whose radius is about 0.4 of its atom's shortest bond.", "A label such as Co1 counts that element's sites, in the structure's order.", "Moments that are too large can reverse the polarisation's sign, as they do in iron.", "r²SCAN puts the magnetic metals Cr, Fe and Co too low in energy beside many of their compounds, so one that has been made can seem unstable, most of all where that element is among its competing phases.", "In our tests r²SCAN made most magnetic metals' net moments too large, a few by over half. A weak moment can be several times too large, and even a large one may not be real."], "caution": "Some of these results are doubtful; see the notes after them.", "structure": {"cell": {"a": 3.502, "c": 17.575}, "sites": [["V", "1a", 0, 0, 0], ["Co", "1c", 0.5, 0.5, 0], ["Co", "2e", 0, 0.5, 0.5], ["Co", "2h", 0.5, 0.5, 0.2016], ["Co", "2h", 0.5, 0.5, 0.4003], ["Co", "4i", 0, 0.5, 0.1035], ["Co", "4i", 0, 0.5, 0.3014], ["Ni", "2g", 0, 0, 0.2025], ["Ni", "2g", 0, 0, 0.401]], "relaxed_in": "r²SCAN", "starting_structure": "a calculated one from the Alexandria database"}, "values": {"magnetic_order": "ferrimagnetic", "kind_of_order_is_decided_in_this_method": true, "net_moment_μB_per_formula_unit": 27.65, "magnetisation_T": 1.5, "site_moments_μB": {"V": -1.32, "Co1": 1.28, "Co2": 1.99, "Co3": 1.94, "Co4": 1.97, "Co5": 1.76, "Co6": 1.99, "Ni1": 0.79, "Ni2": 0.74}, "spin_polarisation_at_fermi_level_percent": -71, "list_of_orders": [{"order": "the ground state's order (spins opposed in none of the Co3–Co5 pairs at 2.46 Å, none of the Co4–Co6 pairs at 2.47 Å and all of the Co1–V pairs at 2.48 Å)", "energy_meV_per_magnetic_atom": 0}, {"order": "spins opposed in half of the Co3–Co5 pairs at 2.46 Å and none of the Co4–Co6 pairs at 2.47 Å (0.1 μB on V and 0.3 to 0.7 μB on Ni)", "energy_meV_per_magnetic_atom": 47}, {"order": "spins opposed in half of the Co3–Co5 pairs at 2.46 Å, none of the Co4–Co6 pairs at 2.47 Å and all of the Co1–V pairs at 2.48 Å (0.5 μB on V)", "energy_meV_per_magnetic_atom": 60}, {"order": "spins opposed in all of the Co3–Co5 pairs at 2.46 Å, none of the Co4–Co6 pairs at 2.47 Å and all of the Co1–V pairs at 2.48 Å (0.3 to 0.7 μB on Ni)", "energy_meV_per_magnetic_atom": 63}]}, "ground_state": {"method": "r²SCAN", "program": "dft", "energy_above_hull_meV_per_atom": 50}, "notes_on_the_results": {"notes": ["By their coarse meshes of k-points, the list's energies can be several meV off.", "The polarisation is averaged over about 0.1 eV, and is negative since it favours the minority spin.", "Spins are parallel out to 2.46 Å, and opposed in all of the Co1–V pairs at 2.48 Å and in none of the Co2–Co2 pairs at 2.48 Å.", "This is the lowest state found from 90 collinear starts. The list's distances and energies, per V or Co or Ni atom, are from rougher runs with fewer k-points, on the structure relaxed from parallel spins. Some spins of a parallel start turned over by themselves, so there is no relaxed parallel state to compare with. The list leaves out further states, from +62 up."]}}